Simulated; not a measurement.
{"formula": "ThB4", "space_group": "P4/mbm", "property": "surface energy and work function", "of": {"face": "(1 1 0)", "terminations": ["B, with 2 B at 0.55 Å beneath it as cut", "Th2B2, with B at 0.93 Å beneath it as cut"]}, "method": {"name": "r²SCAN on a slab", "program": "dft", "known_error": "In our r²SCAN tests, work functions were 0.2 eV too low on average and up to 0.7 (37 faces of 16 crystals), and five elements' mean surface energies within 21% of measurement; compounds' are untested."}, "notes": ["The surface stress is rough: in our test on one face of a metal, it went from 0.8 to 1.9 N/m with the mesh and the thickness.", "The slab's two sides differ, so its energy and stress are their means, and any pair of numbers is in the order of the terminations.", "The slab is bare and stoichiometric. A learned potential (PET-OMat) chose its cut and starting positions, from which r²SCAN relaxed it, with its middle held. A reconstruction may have been missed, and no other thickness was tried.", "The values leave out spin–orbit coupling."], "structure": {"cell": {"a": 7.26, "c": 4.122}, "sites": [["Th", "4g", 0.1853, 0.6853, 0], ["B", "4e", 0, 0, 0.2009], ["B", "4h", 0.4098, 0.9098, 0.5], ["B", "8j", 0.039, 0.1745, 0.5]], "relaxed_in": "r²SCAN", "starting_structure": "a measured one from the Crystallography Open Database", "slab": {"atoms": 40, "thickness_A": 10.3, "surface_cell": {"a": 4.12, "b": 10.27, "gamma": 90.0}}}, "values": {"mean_surface_energy_J_per_m2": 2.4, "work_function_eV": [4.33, 2.96], "mean_tensile_surface_stress_averaged_over_directions_N_per_m": 1.1, "outer_atoms_move_out_from_slab_middle_A": [{"B": -0.52}, {"Th": -0.1, "B": -0.16}]}, "ground_state": {"method": "r²SCAN", "program": "dft", "energy_above_hull_meV_per_atom": 0, "magnetic_order": "none"}, "notes_on_the_results": {"notes": ["The cut breaks 47.3 Th–B (2.78 to 2.95 Å), 11.8 Th–Th (3.75 to 3.81 Å) and 7.1 B–B (1.75 to 1.85 Å) bonds per nm², for the two new faces together."]}, "run_times": {"this_property": ["The learned potential PET-OMat, first guess at the structure, which DFT may not use (20 atoms): 9 s on 4 vCPUs (AMD EPYC).", "The learned potential PET-OMat, screening and relaxations of candidate slabs, 4 runs (at most 112 atoms): from 69 s (1 face) to 5.5 min (11 faces) on 16 vCPUs (AMD EPYC), summing to 10 min.", "r²SCAN relaxation in a fixed cell, 3 runs (cell with vacuum): from 38 s (40 atoms, 36 k-points, 6 steps) to 96 s (100 atoms, 20 k-points, 6 steps) on 16 vCPUs (AMD EPYC), summing to 2.9 min.", "r²SCAN single point, 6 runs: from 21 s (20 atoms, 1,008 k-points) to 98 s (100 atoms, 35 k-points, cell with vacuum) on 16 vCPUs (AMD EPYC), summing to 4.3 min.", "Together these used 4.7 vCPU-hours.", "These runs were for 3 cuts of its faces together."]}}